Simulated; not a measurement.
{"formula": "La6RuGe2", "space_group": "P-62m", "property": "plasma frequency and Fermi velocity", "method": {"name": "r²SCAN", "program": "The DFT code and BoltzTraP2 26.3.1", "known_error": "In our tests on 28 metals, its plasma frequencies missed the measured ones by 13% in the median and were mostly too high, most of all in the magnets Fe and FeSn, at 1.7 and 2.6 times the measured."}, "notes": ["BoltzTraP2 interpolated the bands from 209 irreducible k-points. The sums over the Fermi surface are at 300 K, without spin–orbit coupling. The plasma frequency is Drude's, unscreened. All electrons are taken to have one mean free path λ, which isn't calculated. Correlations that make electrons heavier are left out."], "values": {"plasma_frequency_eV": 1.92, "rms_fermi_velocity_1e5_m_per_s": 2.3, "resistivity_times_mean_free_path_1e-16_ohm_m2": 33.1, "lowest_plasma_frequency_eV": 1.87, "highest_plasma_frequency_eV": 2.0, "resistivity_times_mean_free_path_along_best_axis_1e-16_ohm_m2": 31.4, "resistivity_times_mean_free_path_along_worst_axis_1e-16_ohm_m2": 34.1}, "structure": {"cell": {"a": 8.101, "c": 4.518}, "sites": [["La", "3f", 0.4325, 0, 0], ["La", "3g", 0.765, 0, 0.5], ["Ru", "1a", 0, 0, 0], ["Ge", "2d", "1/3", "2/3", 0.5]], "relaxed_in": "r²SCAN", "starting_structure": "a calculated one from the Alexandria database"}, "ground_state": {"method": "r²SCAN", "program": "dft", "energy_above_hull_meV_per_atom": 57, "magnetic_order": "none"}, "notes_on_the_results": {"notes": ["The plasma frequency is 1.87 eV in the ab plane and 2.00 along c, with a root mean square of 1.92. On their own k-mesh, these sums have 0.76 states per eV and atom at the Fermi level.", "The resistivity times λ is 34.1 × 10⁻¹⁶ Ω m² in the ab plane and 31.4 along c, with a harmonic mean of 33.1."]}, "run_times": {"this_property": ["r²SCAN single point with band energies (9 atoms, 225 k-points, bands at 42 k-points): 25 s on 4 vCPUs (AMD EPYC).", "r²SCAN single point with band energies, 4 runs (9 atoms, 225 k-points): from 14 s (bands at 80 k-points) to 36 s (bands at 320 k-points) on 16 vCPUs (AMD EPYC), summing to 1.7 min.", "BoltzTraP2, band interpolation and Boltzmann transport, 3 runs (9 atoms): from 3 s (6 bands, 42 irreducible k-points) to 4 s (7 bands, 209 irreducible k-points) on 4 vCPUs (AMD EPYC), summing to 10 s.", "Together these used 29 vCPU-minutes."]}}